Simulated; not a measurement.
{"formula": "MnCrVO4", "space_group": "Imma", "property": "magnetic ordering temperature, exchange couplings and magnons", "method": {"name": "r²SCAN linear response, with a classical Monte Carlo", "program": "The DFT code and UppASD 6.0.2"}, "notes": ["These values belong to the calculated collinear order, which may well not be the real one, and another order would have others.", "The spins are turned slightly, with all the electrons free to relax, and the energy is mapped on E = −Σ J e·e over pairs of unit vectors, so a positive J favours parallel spins.", "The response leaves out the U with which the crystal was relaxed.", "The model leaves out anisotropy, which can hold a collinear order against a small gain.", "The Curie–Weiss temperature is much rougher than an ordering temperature, and can have the wrong sign where couplings compete.", "A coupling's neighbours are the number of such pairs that an atom of its first site has, on average.", "The remaining notes are on the crystal's structure and ground state.", "In our tests on oxides, the gap in r²SCAN with a U missed measured ones by 0.5 eV on average, and was about as often too wide as too narrow.", "r²SCAN+U can choose the wrong magnetic order, or give one to a crystal that really has none."], "caution": "Some of these results are doubtful; see the notes after them.", "values": {"curie_temperature_K": null, "mean_field_temperature_K": null, "curie_weiss_temperature_K": -201, "model_keeps_the_order": false, "magnon_bandwidth_meV": null, "mean_spins_with_what_they_induce_μB": {"Mn": 4.84, "Cr": 2.91, "V": 1.91}, "chief_couplings": [{"pair": "V–V", "distance_Å": 2.99, "neighbours": 2, "spins": "parallel", "J_meV": 16.4}, {"pair": "Cr–Cr", "distance_Å": 3.0, "neighbours": 1, "spins": "parallel", "J_meV": -2.3}, {"pair": "Cr–Cr", "distance_Å": 3.0, "neighbours": 1, "spins": "parallel", "J_meV": -1.4}, {"pair": "Cr–V", "distance_Å": 3.01, "neighbours": 4, "spins": "opposed", "J_meV": -7.4}, {"pair": "Mn–Cr", "distance_Å": 3.52, "neighbours": 6, "spins": "half opposed", "J_meV": {"from": -6.1, "to": -3.8}}, {"pair": "Mn–V", "distance_Å": 3.52, "neighbours": 2, "spins": "half opposed", "J_meV": -5.5}, {"pair": "Mn–V", "distance_Å": 3.52, "neighbours": 2, "spins": "half opposed", "J_meV": -1.6}, {"pair": "Mn–V", "distance_Å": 3.53, "neighbours": 2, "spins": "half opposed", "J_meV": -7.1}, {"pair": "Mn–Mn", "distance_Å": 3.69, "neighbours": 1, "spins": "opposed", "J_meV": -2.9}, {"pair": "Mn–Mn", "distance_Å": 3.69, "neighbours": 1, "spins": "opposed", "J_meV": -1.5}]}, "structure": {"cell": {"a": 5.98, "b": 6.005, "c": 8.527}, "sites": [["Mn", "4e", 0, 0.25, 0.6256], ["Cr", "4a", 0, 0, 0], ["V", "4c", 0.25, 0.25, 0.25], ["O", "8h", 0, 0.0254, 0.235], ["O", "8i", 0.2211, 0.25, 0.0106]], "relaxed_in": "r²SCAN+U (U = 1.7 eV on Mn, 1 eV on Cr and 1 eV on V)", "starting_structure": "a guess, made by putting other elements into another crystal's structure, and relaxing or resizing it with learned potentials"}, "ground_state": {"method": "r²SCAN+U", "program": "dft", "energy_above_hull_meV_per_atom": 5, "magnetic_order": "ferrimagnetic", "kind_of_order_is_decided_in_this_method": false}, "notes_on_the_results": {"notes": ["In this calculation it is an insulator.", "All of one atom's couplings add up to: Mn +8.68, Cr +26.8, V +61.7 meV. In such a sum each counts as positive where it favours this order. The model fades them out between 7 and 14 Å, and each sum is of the faded ones, though the chief couplings are given whole. Pairs that the crystal's symmetry relates have different couplings in this order, which no Heisenberg model on a rigid lattice would give. The couplings are therefore averaged, and then add up to: Mn +4.33, Cr +24.9, V +59.2 meV. In the model, parallel spins lie 41 meV per spin above this order, with the structure held.", "Cooled in UppASD, the model ends in a spiral or canted state, 3.1 meV per spin below this order. That gain is 17.5% of the cooled state's energy. In that state the Cr–V pairs at 3.01 Å that are opposed in this order have a mean cosine of −0.49, and the Mn–Cr pairs at 3.52 Å that are parallel in this order have a mean cosine of −0.61. That is for the averaged couplings. With those that were calculated, a small turn lowers this order's energy markedly, so a canted state or another order may lie lower.", "In a classical Monte Carlo (UppASD) the cooled state orders at 77 K, against 189 K in mean field. Since that state isn't the collinear order that was calculated, neither of its temperatures is given as a value. Couplings from small turns may not hold so far from the calculated order, so they suggest only that turning some spins would lower it. In a ferrimagnet the Curie–Weiss temperature describes only the susceptibility far above the transition, and says little about the transition itself.", "The response is on a k-mesh of 196 points, with a smearing of 0.05 eV.", "With the same couplings, quantum spins that all had one S would have mean-field and Curie–Weiss temperatures (S + 1)/S times as large as these classical ones. But the model's moments differ in size, and if the real spins do too, no such factor holds.", "For Cr, Mn, Fe and Ni, r²SCAN's couplings are usually too strong (judging by Alaei et al., arXiv:2504.15764). Classical spins order too low, which partly hides that in the temperature.", "The remaining notes are on the crystal's structure and ground state.", "The magnetic order is undecided, since the lowest states are too close to rank with confidence."]}, "run_times": {"this_property": ["r²SCAN single point (14 atoms, 120 k-points, spin-polarised, light settings): 53 s on 4 vCPUs (AMD EPYC).", "r²SCAN single point with exchange couplings (14 atoms, 196 k-points, spin-polarised): 11 min on 16 vCPUs (Intel Xeon).", "UppASD, classical Heisenberg Monte Carlo temperature scan with the model's ground state (6 spins and 1,434 couplings per cell, supercells of some thousands of spins): 3.3 min on 2 vCPUs (AMD EPYC).", "Together these used 3.0 vCPU-hours."]}}